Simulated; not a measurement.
{"formula": "C13H15N5O2S", "space_group": "P-1", "property": "electric field gradients and quadrupole couplings", "method": {"name": "r²SCAN+rVV10", "program": "dft", "known_error": "In our tests on 74 crystals, 83 quadrupole couplings of various elements lay typically 10% from the measured ones, and within 25% four times in five, though small ones can be far off."}, "notes": ["The gradients are for atoms at rest. Vzz is the tensor's principal value of largest size. A coupling is the size of eQVzz/h, for the isotope's tabulated quadrupole moment Q (Stone, IAEA, INDC(NDS)-0833, 2021). A site's number counts its element's sites in the structure's order.", "Our tests had no ²H, and no ¹⁴N in a molecule. Where water or a CH₃, NH₃ or NH₄ group turns, a measured coupling is an average, and can be far smaller.", "The remaining notes are on the crystal's structure and ground state.", "In a crystal of molecules, the gap in r²SCAN+rVV10 was typically 35 to 45% narrower than by G₀W₀ in our tests."], "caution": "Some of these results are doubtful; see the notes after them.", "structure": {"cell": {"a": 6.741, "b": 8.66, "c": 12.152, "alpha": 90.67, "beta": 100.37, "gamma": 101.92}, "sites": [["C", "2i", 0.0059, 0.2364, 0.1467], ["C", "2i", 0.1523, 0.1808, 0.5738], ["C", "2i", 0.1615, 0.5787, 0.3657], ["C", "2i", 0.2171, 0.636, 0.8295], ["C", "2i", 0.2675, 0.0965, 0.1039], ["C", "2i", 0.3226, 0.5228, 0.315], ["C", "2i", 0.3287, 0.0971, 0.5861], ["C", "2i", 0.3648, 0.5739, 0.2115], ["C", "2i", 0.3733, 0.5803, 0.7806], ["C", "2i", 0.4142, 0.6322, 0.6769], ["C", "2i", 0.4385, 0.98, 0.2691], ["C", "2i", 0.435, 0.418, 0.3694], ["C", "2i", 0.4867, 0.4772, 0.8363], ["H", "2i", 0.0268, 0.1161, 0.6116], ["H", "2i", 0.0734, 0.3634, 0.0033], ["H", "2i", 0.0589, 0.6286, 0.3029], ["H", "2i", 0.0682, 0.4824, 0.4032], ["H", "2i", 0.0931, 0.19, 0.4847], ["H", "2i", 0.1611, 0.0988, 0.248], ["H", "2i", 0.2032, 0.2997, 0.6132], ["H", "2i", 0.2311, 0.6708, 0.4319], ["H", "2i", 0.2767, 0.6525, 0.166], ["H", "2i", 0.2851, 0.9797, 0.5442], ["H", "2i", 0.3276, 0.7134, 0.634], ["H", "2i", 0.4026, 0.3752, 0.4492], ["H", "2i", 0.4602, 0.1631, 0.5538], ["H", "2i", 0.4592, 0.4372, 0.9173], ["H", "2i", 0.5038, 0.9797, 0.1103], ["O", "2i", 0.3299, 0.0037, 0.3354], ["O", "2i", 0.3934, 0.0782, 0.705], ["N", "2i", 0.0165, 0.6672, 0.9381], ["N", "2i", 0.1196, 0.7491, 0.7835], ["N", "2i", 0.1442, 0.1399, 0.1687], ["N", "2i", 0.1571, 0.5809, 0.9226], ["N", "2i", 0.4033, 0.0097, 0.1567], ["S", "2i", 0.2674, 0.1404, 0.9707]], "relaxed_in": "r²SCAN+rVV10", "starting_structure": "a measured one from the Crystallography Open Database"}, "values": {"sites": {"C1": {"Vzz_1e21_V_per_m2": -1.27, "asymmetry": 0.53}, "C2": {"Vzz_1e21_V_per_m2": 0.73, "asymmetry": 0.36}, "C3": {"Vzz_1e21_V_per_m2": 0.61, "asymmetry": 0.64}, "C4": {"Vzz_1e21_V_per_m2": -1.78, "asymmetry": 0.73}, "C5": {"Vzz_1e21_V_per_m2": -2.21, "asymmetry": 0.92}, "C6": {"Vzz_1e21_V_per_m2": 3.02, "asymmetry": 0.3}, "C7": {"Vzz_1e21_V_per_m2": 5.24, "asymmetry": 0.05}, "C8": {"Vzz_1e21_V_per_m2": 2.72, "asymmetry": 0.23}, "C9": {"Vzz_1e21_V_per_m2": 2.28, "asymmetry": 0.63}, "C10": {"Vzz_1e21_V_per_m2": 2.82, "asymmetry": 0.16}, "C11": {"Vzz_1e21_V_per_m2": 2.16, "asymmetry": 0.77}, "C12": {"Vzz_1e21_V_per_m2": 2.65, "asymmetry": 0.18}, "C13": {"Vzz_1e21_V_per_m2": 3.17, "asymmetry": 0.12}, "H1": {"Vzz_1e21_V_per_m2": 2.77, "asymmetry": 0.03, "isotope": "2H", "quadrupole_coupling_size_MHz": 0.191, "highest_NQR_line_MHz": 0.145}, "H2": {"Vzz_1e21_V_per_m2": 3.18, "asymmetry": 0.15, "isotope": "2H", "quadrupole_coupling_size_MHz": 0.22, "highest_NQR_line_MHz": 0.173}, "H3": {"Vzz_1e21_V_per_m2": 2.8, "asymmetry": 0.04, "isotope": "2H", "quadrupole_coupling_size_MHz": 0.194, "highest_NQR_line_MHz": 0.147}, "H4": {"Vzz_1e21_V_per_m2": 2.8, "asymmetry": 0.03, "isotope": "2H", "quadrupole_coupling_size_MHz": 0.194, "highest_NQR_line_MHz": 0.147}, "H5": {"Vzz_1e21_V_per_m2": 2.77, "asymmetry": 0.02, "isotope": "2H", "quadrupole_coupling_size_MHz": 0.191, "highest_NQR_line_MHz": 0.145}, "H6": {"Vzz_1e21_V_per_m2": 2.84, "asymmetry": 0.21, "isotope": "2H", "quadrupole_coupling_size_MHz": 0.196, "highest_NQR_line_MHz": 0.158}, "H7": {"Vzz_1e21_V_per_m2": 2.77, "asymmetry": 0.03, "isotope": "2H", "quadrupole_coupling_size_MHz": 0.191, "highest_NQR_line_MHz": 0.145}, "H8": {"Vzz_1e21_V_per_m2": 2.81, "asymmetry": 0.03, "isotope": "2H", "quadrupole_coupling_size_MHz": 0.194, "highest_NQR_line_MHz": 0.147}, "H9": {"Vzz_1e21_V_per_m2": 2.86, "asymmetry": 0.06, "isotope": "2H", "quadrupole_coupling_size_MHz": 0.198, "highest_NQR_line_MHz": 0.151}, "H10": {"Vzz_1e21_V_per_m2": 2.71, "asymmetry": 0.08, "isotope": "2H", "quadrupole_coupling_size_MHz": 0.188, "highest_NQR_line_MHz": 0.145}, "H11": {"Vzz_1e21_V_per_m2": 2.89, "asymmetry": 0.05, "isotope": "2H", "quadrupole_coupling_size_MHz": 0.2, "highest_NQR_line_MHz": 0.152}, "H12": {"Vzz_1e21_V_per_m2": 2.9, "asymmetry": 0.07, "isotope": "2H", "quadrupole_coupling_size_MHz": 0.2, "highest_NQR_line_MHz": 0.154}, "H13": {"Vzz_1e21_V_per_m2": 2.74, "asymmetry": 0.08, "isotope": "2H", "quadrupole_coupling_size_MHz": 0.19, "highest_NQR_line_MHz": 0.146}, "H14": {"Vzz_1e21_V_per_m2": 2.86, "asymmetry": 0.05, "isotope": "2H", "quadrupole_coupling_size_MHz": 0.197, "highest_NQR_line_MHz": 0.15}, "H15": {"Vzz_1e21_V_per_m2": 2.96, "asymmetry": 0.21, "isotope": "2H", "quadrupole_coupling_size_MHz": 0.205, "highest_NQR_line_MHz": 0.164}, "O1": {"Vzz_1e21_V_per_m2": -13.0, "asymmetry": 0.48, "isotope": "17O", "quadrupole_coupling_size_MHz": 8.03, "highest_NQR_line_MHz": 2.31}, "O2": {"Vzz_1e21_V_per_m2": 15.7, "asymmetry": 0.51, "isotope": "17O", "quadrupole_coupling_size_MHz": 9.69, "highest_NQR_line_MHz": 2.78}, "N1": {"Vzz_1e21_V_per_m2": -6.74, "asymmetry": 0.77, "Vzz_axis": "at 88° to the line to its nearest atom, an H", "isotope": "14N", "quadrupole_coupling_size_MHz": 3.33, "highest_NQR_line_MHz": 3.14}, "N2": {"Vzz_1e21_V_per_m2": -7.02, "asymmetry": 0.36, "Vzz_axis": "at 53° to its shortest bond (to C)", "isotope": "14N", "quadrupole_coupling_size_MHz": 3.47, "highest_NQR_line_MHz": 2.92}, "N3": {"Vzz_1e21_V_per_m2": -6.95, "asymmetry": 0.61, "Vzz_axis": "at 89° to the line to its nearest atom, an H", "isotope": "14N", "quadrupole_coupling_size_MHz": 3.43, "highest_NQR_line_MHz": 3.1}, "N4": {"Vzz_1e21_V_per_m2": 8.43, "asymmetry": 0.92, "Vzz_axis": "at 57° to its shortest bond (to C)", "isotope": "14N", "quadrupole_coupling_size_MHz": 4.17, "highest_NQR_line_MHz": 4.08}, "N5": {"Vzz_1e21_V_per_m2": -7.49, "asymmetry": 0.46, "Vzz_axis": "at 86° to the line to its nearest atom, an H", "isotope": "14N", "quadrupole_coupling_size_MHz": 3.7, "highest_NQR_line_MHz": 3.2}, "S": {"Vzz_1e21_V_per_m2": 19.9, "asymmetry": 0.81, "isotope": "33S", "quadrupole_coupling_size_MHz": 33.4, "highest_NQR_line_MHz": 18.4}}}, "ground_state": {"method": "r²SCAN+rVV10", "program": "dft", "energy_above_hull_meV_per_atom": 183, "magnetic_order": "none"}, "notes_on_the_results": {"notes": ["By Löwdin's projections, N2's p orbital along the axis of Vzz holds 1.58 electrons, and the two across it 1.19 each on average; N4's p orbital along the axis of Vzz holds 0.98 electrons, and the two across it 1.41 each on average; N5's p orbital along the axis of Vzz holds 1.58 electrons, and the two across it 1.24 each on average. These counts move charge from anions to cations, so they compare only between sites with like neighbours, and to about 0.03 electron. In our tests such counts followed large changes of a gradient, but not always those of about 10%.", "Where the asymmetry is near 1, Vzz's sign and axis say little."]}, "run_times": {"this_property": ["r²SCAN+rVV10 single point with electric field gradients (72 atoms, 72 k-points): 54 s on 16 vCPUs (Intel Xeon).", "r²SCAN+rVV10 single point (72 atoms, 72 k-points): 47 s on 16 vCPUs (AMD EPYC).", "Together these used 27 vCPU-minutes."]}}